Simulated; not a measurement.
{"formula": "Ag2TcI6", "space_group": "R-3", "property": "effective masses", "method": {"name": "r²SCAN+rVV10 without spin–orbit coupling or phonons, as the bare bands' conductivity masses, averaged over each edge's carriers at 300 K", "program": "The DFT code and BoltzTraP2 26.3.1", "known_error": "We have no test on magnets, whose masses depend strongly on the functional."}, "notes": ["A carrier's mass is the harmonic mean over directions.", "The distance to the next band is the least at one k-point, among the states within 0.1 eV of the edge.", "The masses are averaged over magnetic domains.", "Spin–orbit coupling on its heavy atoms can change the masses markedly.", "The moments are held in their order, which a real crystal may have lost at 300 K. Another order, even of nearly the same energy, can halve or double a heavy mass.", "The remaining notes are on the crystal's structure and ground state.", "Without a U, the gap in r²SCAN+rVV10 of a compound with moments on an open d shell can be several times too narrow.", "r²SCAN+rVV10 can choose the wrong magnetic order, or give one to a crystal that really has none."], "caution": "Some of these results are doubtful; see the notes after them.", "structure": {"cell": {"a": 7.279, "c": 19.433}, "sites": [["Ag", "6c", 0, 0, 0.3192], ["Tc", "3a", 0, 0, 0], ["I", "18f", 0.0172, 0.3136, 0.0829]], "relaxed_in": "r²SCAN+rVV10", "starting_structure": "a calculated one, made by putting other elements into a structure from the Materials Project or the Crystallography Open Database and relaxing it with the learned potential PET-OMat"}, "values": {"electron_mass_mₑ": 2.0, "electron_masses_by_direction_mₑ": {"in the ab plane": 1.7, "along c": 3.2}, "electron_density_of_states_mass_mₑ": 3.3, "effective_density_of_conduction_states_at_300_K_per_cm3": 1.5e+20, "distance_to_the_next_conduction_band_of_its_spin_eV": 0.06, "hole_mass_mₑ": 1.7, "hole_masses_by_direction_mₑ": {"in the ab plane": 1.6, "along c": 1.9}, "hole_density_of_states_mass_mₑ": 3.5, "effective_density_of_valence_states_at_300_K_per_cm3": 1.6e+20, "distance_to_the_next_valence_band_of_its_spin_eV": 0.01}, "ground_state": {"method": "r²SCAN+rVV10", "program": "dft", "energy_above_hull_meV_per_atom": 0, "magnetic_order": "antiferromagnetic"}, "notes_on_the_results": {"notes": ["The gap of these bands, 0.61 eV, is well under HSE06's, 1.31, so their edges may be other states than the real ones, or have other shapes.", "The magnetic cell is twice as large as the crystal's primitive cell. That folds the bands, so the next band can be the same one, brought from another wavevector.", "The remaining notes are on the crystal's structure and ground state.", "The crystal's relaxation moved far from the starting structure.", "A non-collinear magnetic order, of which none was calculated, is likely to be lower."]}, "run_times": {"this_property": ["r²SCAN+rVV10 single point with band energies, 7 runs (18 atoms, 64 k-points, spin-polarised): from 55 s (bands at 1 k-point) to 5.6 min (bands at 320 k-points) on 16 vCPUs, summing to 15 min.", "BoltzTraP2, band interpolation and Boltzmann transport (18 atoms, 20 bands, 593 irreducible k-points): 37 s on 4 vCPUs (AMD EPYC).", "Together these used 4.1 vCPU-hours."]}}